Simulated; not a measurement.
{"formula": "Zn4B6O13", "space_group": "I-43m", "property": "relaxed structure and formation energy", "method": {"name": "r²SCAN", "program": "dft", "known_error": "On oxides and halides in our tests, it missed measured formation enthalpies by 0.07 eV per atom and volumes by 1% on average. Its competing phases and elements may have used one too. Put on one zero, their energies agreed within 0.13 meV per atom in nine of ten, but about one magnetic run in fifty ended in another state."}, "notes": ["A learned potential took the relaxation's first steps, and DFT finished it. No distortion of lower symmetry was looked for, except any that an order of spins or orbitals brings, so the crystal may be unstable against one.", "The hull is built from a list of measured and predicted phases of these elements, in the same method. Most of those were relaxed by a learned potential and then loosely by DFT, which in a few left the potential's cell as it was.", "A label such as O1 counts that element's sites, in the structure's order.", "The formation energy is relative to hcp Zn, α-rhombohedral B and O₂ molecules.", "Our list of phases has no other structure of this formula, so none was compared.", "The gap in r²SCAN is typically 20 to 30% too narrow, by our tests."], "values": {"formation_energy_eV_per_atom": -2.308, "energy_above_hull_meV_per_atom": 0, "cohesive_energy_eV_per_atom": 5.78, "band_gap_eV": 4.1, "gap_is_direct": false, "least_direct_gap_eV": 4.26, "density_g_per_cm3": 4.27, "volume_Å3_per_atom": 9.03, "magnetic_order": "none", "dimensions_of_bonding": 3, "is_polar": false, "nearest_neighbours_Å": {"B–O": 1.47, "Zn–O": 1.96}, "neighbours": {"Zn": "4 O (3 at 1.96 and 1 at 1.97 Å) [ZnO₄, with angles of 95 and 121°]", "B": "4 O at 1.47 Å", "O1": "4 Zn at 1.97 Å", "O2": "2 B at 1.47 Å (127° apart) and 1 Zn at 1.96 Å"}, "shortest_distances_of_other_pairs_Å": {"Zn–Zn": 3.22}, "lowest_mixture_of_other_formulas": [{"formula": "ZnB4O7", "space_group": "Pbca", "share_of_atoms": 0.522, "formation_energy_eV_per_atom": -2.442, "structure_is_from": "the Materials Project"}, {"formula": "Zn3(BO3)2", "space_group": "P-1", "share_of_atoms": 0.478, "formation_energy_eV_per_atom": -2.079, "structure_is_from": "the Materials Project"}], "energy_above_that_mixture_meV_per_atom": -39}, "measured": ["Measured at 280 K: a = 7.476 Å (Liu et al., ACS Applied Materials & Interfaces, 2020; COD 4517932). The relaxed volume is 0.6% smaller. In the measured cell, the relaxed fractional coordinates put every atom within 0.01 Å of its measured place.", "The measured static permittivity is 7.24, on a single crystal (quoted by Shannon et al., American Mineralogist, 1992).", "Measured: band gap 5.82 eV (powder, absorption spectroscopy).", "Measured: band gap 5.8 eV.", "Measured: band gap 5.71 eV (UV cutoff edge in transmission).", "Measured: volume 9.07 Å³/atom (120 K, diffraction).", "Measured: volume 9.07 Å³/atom (40 K, diffraction).", "Measured: volume 9.08 Å³/atom (300 K, diffraction)."], "structure": {"cell": {"a": 7.462}, "sites": [["Zn", "8c", 0.1527, 0.1527, 0.1527], ["B", "12d", 0.25, 0.5, 0], ["O", "2a", 0, 0, 0], ["O", "24g", 0.14, 0.14, 0.4151]], "relaxed_in": "r²SCAN", "before_relaxation": {"source": "a measured one from the Crystallography Open Database", "space_group": "I-43m", "cell": {"a": 7.476}, "sites": [["Zn", "8c", 0.1535, 0.1535, 0.1535], ["B", "12d", 0.25, 0.5, 0], ["O", "2a", 0, 0, 0], ["O", "24g", 0.1394, 0.1394, 0.4143]]}}, "notes_on_the_results": {"notes": ["Through its 4 O, Zn shares corners with 3 Zn (Zn–O–Zn 109°) and 6 B. Through its 4 O, B shares corners with 4 Zn and 4 B (B–O–B 127°).", "The relaxed crystal is itself among the listed phases, one from the Materials Project, and the Materials Project or the COD lists a sample in its space group.", "No moments survive from a start with parallel spins.", "The band gap is indirect, from N to Γ. The least direct gap lies at Γ."]}, "run_times": {"relaxation_and_ground_state": ["r²SCAN single point, 2 runs (23 atoms): 14 s (6×6×6 k-mesh) and 17 s (4×4×4 k-mesh, spin-polarised) on 4 vCPUs.", "r²SCAN relaxation (23 atoms, 4×4×4 k-mesh, 5 steps): 21 s on 4 vCPUs (Intel Xeon).", "r²SCAN single point with band energies, 3 runs (23 atoms, 4×4×4 k-mesh): from 18 s (bands at 9 k-points) to 21 s (bands at 16 k-points) on 4 vCPUs (Intel Xeon), summing to 58 s.", "Together these used 7.3 vCPU-minutes."]}}